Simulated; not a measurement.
{"formula": "Sc6SbAs3P2", "space_group": "C2/m", "property": "band gap", "method": {"name": "HSE06, without phonons or spin–orbit coupling, but for the values that name the coupling", "program": "dft", "known_error": "In our tests HSE06 closed several narrow gaps, of up to 0.3 eV, and an optical one of 0.75 eV. A zero can also be false where the real crystal has a lower symmetry."}, "structure": {"cell": {"a": 16.903, "b": 3.876, "c": 7.793, "beta": 103.02}, "sites": [["Sc", "4i", 0.17, 0, 0.5797], ["Sc", "4i", 0.1739, 0, 0.0941], ["Sc", "4i", 0.4962, 0, 0.733], ["Sb", "2a", 0, 0, 0], ["As", "2c", 0, 0, 0.5], ["As", "4i", 0.3356, 0, 0.1682], ["P", "4i", 0.3318, 0, 0.664]], "relaxed_in": "r²SCAN", "starting_structure": "a calculated one from the Alexandria database"}, "values": {"band_gap_eV": 0.0, "band_gap_with_spin_orbit_eV": 0.0}, "ground_state": {"method": "r²SCAN", "program": "dft", "energy_above_hull_meV_per_atom": 33, "band_gap_eV": 0.0, "band_gap_with_spin_orbit_eV": 0.0, "magnetic_order": "none"}, "notes_on_the_results": {"notes": ["When HSE06 is made self-consistent with spin–orbit coupling, there is still no gap."]}, "run_times": {"this_property": ["HSE06 single point with band energies (12 atoms, 80 k-points, bands at 4 k-points): 34 s on 16 vCPUs (AMD EPYC).", "r²SCAN+SOC single point with band energies (12 atoms, 120 k-points, with a search for the band edges over many further k-points): 23 s on 16 vCPUs (AMD EPYC).", "HSE06+SOC single point with band energies (12 atoms, 80 k-points, bands at 1 k-point): 4.2 min on 32 vCPUs (Intel Xeon).", "Together these used 2.5 vCPU-hours."]}}